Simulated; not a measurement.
{"formula": "Zr2Rh4Pt2B", "space_group": "I4/mmm", "property": "orbital make-up of the electronic states", "method": {"name": "r²SCAN, with Löwdin's projections of the states", "program": "our DFT code", "known_error": "In our tests on 61 crystals, our DFT code and VASP agreed within 0.05 eV on a centre and 1 point on a share nine times in ten, but another choice of orbitals often changes a share by 10 to 60% of itself, and typically moves a centre by 0.1 eV, or by 0.3 for an early metal's d and 0.7 for a metal's p."}, "notes": ["Our DFT code projects the states on free atoms' orbitals, made orthogonal by Löwdin's method, and our own script averages over energy, so counts and shares are approximate.", "A shell's centre is the mean energy of the middle 80% of its filled states, over all its element's atoms, and its marks are the means around their 10% and 90% points. Its count includes its share of the bonds, so a formally empty shell has one too.", "Energies are from the Fermi level, and states are counted down to −12 eV, or −17 for Zr 4d and B 2p. A shell may have gaps between its marks, so its centre is a mean and needn't be a level. Weight in a distant band can pull a mark far out, and the centre too.", "Densities of states are of both spins, and are converged to about 5%, except beside narrow peaks and in dips. Those at the Fermi level are averaged over about 0.1 eV, so beside a steep edge they take in its tail.", "The rest of the states lies in shells that aren't named, such as most elements' outer s, or in no orbital, as between the atoms. Most metals' empty p shells aren't projected on, so their neighbours' counts and shares take in part of that weight.", "These states are calculated without spin–orbit coupling, which would split Pt 5d."], "values": {"filled_shells": {"Zr 4d": {"electrons_per_atom": 2.8, "centre_eV": -3.25, "lower_mark_eV": -5.6, "upper_mark_eV": -1.2}, "Rh 4d": {"electrons_per_atom": 8.3, "centre_eV": -2.81, "lower_mark_eV": -5.3, "upper_mark_eV": -0.9}, "Pt 5d": {"electrons_per_atom": 8.8, "centre_eV": -4.1, "lower_mark_eV": -5.9, "upper_mark_eV": -1.6}, "B 2p": {"electrons_per_atom": 2.5, "centre_eV": -5.36, "lower_mark_eV": -7.2, "upper_mark_eV": -1.8}}, "states_at_the_fermi_level_per_eV_per_atom": 0.55, "mean_states_per_eV_per_atom_in_ranges_from_the_fermi_level": {"−1.5 to 0 eV": 0.71, "−0.3 to 0 eV": 0.69, "0 to 0.3 eV": 0.31, "0 to 1.5 eV": 0.39}, "shares_at_the_fermi_level_percent": {"Rh 4d": 69, "Pt 5d": 22, "Zr 4d": 3, "B 2p": 1, "the rest": 4}, "states_at_the_fermi_level_per_eV_per_atom_of_its_element": {"Zr 4d": 0.078, "Rh 4d": 0.86, "Pt 5d": 0.55, "B 2p": 0.066}}, "structure": {"cell": {"a": 5.749, "c": 7.987}, "sites": [["Zr", "4d", 0, 0.5, 0.25], ["Rh", "8h", 0.2549, 0.2549, 0], ["Pt", "4e", 0, 0, 0.26], ["B", "2a", 0, 0, 0]], "relaxed_in": "r²SCAN", "starting_structure": "a calculated one from the Alexandria database"}, "ground_state": {"method": "r²SCAN", "program": "our DFT code", "energy_above_hull_meV_per_atom": 0, "magnetic_order": "none"}, "notes_on_the_results": {"notes": ["Within 1.5 eV of the Fermi level the density of states, per eV and atom and averaged over about 0.1 eV, is highest (1.39) at the lower end of that range. Within 1.5 eV of the Fermi level it is lowest (0.015) at +0.75 eV."]}, "run_times": {"this_property": ["Our DFT code, r²SCAN single point with density of states (9 atoms, 9×9×9 k-mesh, 16×16×16 k-mesh for the density of states): 24 s on 16 vCPUs (AMD EPYC)."]}}